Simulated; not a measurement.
{"formula": "Y2ScIrGa3Ge2", "space_group": "Amm2", "property": "electric field gradients and quadrupole couplings", "method": {"name": "r²SCAN", "program": "dft", "known_error": "These runs use's own PAW data, which differ from the ground state's."}, "notes": ["The gradients are for atoms at rest. Vzz is the tensor's principal value of largest size. A coupling is the size of eQVzz/h, for the isotope's tabulated quadrupole moment Q (Stone, IAEA, INDC(NDS)-0833, 2021). A site's number counts its element's sites in the structure's order.", "Spin–orbit coupling is left out, which can move the gradients at and beside Ir. In our tests it moved some heavy elements' by next to nothing, and Bi's in Bi₂Se₃ by over half."], "caution": "Some of these results are doubtful; see the notes after them.", "structure": {"cell": {"a": 4.154, "b": 11.795, "c": 6.929}, "sites": [["Y", "4d", 0, 0.2061, 0], ["Sc", "2a", 0, 0, 0.3861], ["Ir", "2a", 0, 0, 0.7776], ["Ga", "2b", 0.5, 0, 0.0209], ["Ga", "4e", 0.5, 0.1168, 0.6716], ["Ge", "4e", 0.5, 0.1599, 0.292]], "relaxed_in": "r²SCAN", "starting_structure": "a calculated one from the Open Quantum Materials Database"}, "values": {"sites": {"Y": {"Vzz_1e21_V_per_m2": 2.65, "asymmetry": 0.38}, "Sc": {"Vzz_1e21_V_per_m2": 1.36, "asymmetry": 0.44, "isotope": "45Sc", "quadrupole_coupling_size_MHz": 7.23, "highest_NQR_line_MHz": 1.52}, "Ir": {"Vzz_1e21_V_per_m2": -5.08, "asymmetry": 0.84, "Vzz_axis": "along b", "isotope": "191Ir", "quadrupole_coupling_size_MHz": 100, "highest_NQR_line_MHz": 55.6}, "Ga1": {"Vzz_1e21_V_per_m2": -8.77, "asymmetry": 0.11, "isotope": "69Ga", "quadrupole_coupling_size_MHz": 36.2, "highest_NQR_line_MHz": 18.2}, "Ga2": {"Vzz_1e21_V_per_m2": -10.7, "asymmetry": 0.42, "isotope": "69Ga", "quadrupole_coupling_size_MHz": 44.3, "highest_NQR_line_MHz": 22.8}, "Ge": {"Vzz_1e21_V_per_m2": -10.5, "asymmetry": 0.15, "isotope": "73Ge", "quadrupole_coupling_size_MHz": 49.8, "highest_NQR_line_MHz": 8.29}}}, "ground_state": {"method": "r²SCAN", "program": "dft", "energy_above_hull_meV_per_atom": 3, "magnetic_order": "none"}, "notes_on_the_results": {"notes": ["By Löwdin's projections in the DFT code, Ir's d orbitals hold 8.05 electrons, and dxy + dx²−y² − (dxz + dyz)/2 − dz² is −0.09, with z along the axis of Vzz. These counts move charge from anions to cations, so they compare only between sites with like neighbours, and to about 0.03 electron. A positive imbalance makes Vzz more positive, but uneven p orbitals, which aren't counted, often outweigh it.", "The gradient at Ir is less sure than the known error says.", "At Y, Sc, Ga1, Ga2 and Ge, a coarser mesh of k-points may change the gradient by up to a quarter, or by 0.04 × 10²¹ V/m² where it is small.", "Where the asymmetry is near 1, Vzz's sign and axis say little."]}, "run_times": {"this_property": ["r²SCAN single point with electric field gradients (9 atoms, 2,304 k-points): 5.1 min on 4 vCPUs (Intel Xeon).", "r²SCAN single point with electric field gradients on a coarser k-mesh as a check (9 atoms, 1,080 k-points): 80 s on 4 vCPUs (Intel Xeon).", "r²SCAN single point (9 atoms, 480 k-points): 54 s on 4 vCPUs (AMD EPYC).", "Together these used 29 vCPU-minutes."]}}